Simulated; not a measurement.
{"formula": "Ca4RhSn", "space_group": "C2/c", "property": "magnetic ground state among collinear orders", "method": {"name": "r²SCAN", "program": "dft", "known_error": "On metals with no moment on V to Ni or in an f shell in our tests, it told rightly whether a magnet has a net moment or is an antiferromagnet in 4 of 7, gave moments to 7 of 18 that have no magnetic order, and made weak magnets' moments several times too large. Its competing phases and elements may have used any of our builds. Put on one zero, their energies agreed within 0.13 meV per atom in nine of ten, but about one magnetic run in fifty ended in another state."}, "notes": ["The moments are spins alone, and a site's is that within a sphere whose radius is about 0.4 of its atom's shortest bond.", "A label such as Ca1 counts that element's sites, in the structure's order."], "caution": "Some of these results are doubtful; see the notes after them.", "values": {"magnetic_order": "antiferromagnetic", "kind_of_order_is_decided_in_this_method": true, "net_moment_μB_per_formula_unit": 0.0, "site_moments_μB": {"Ca1": [0.01, -0.01], "Ca2": [0.01, -0.01], "Rh": [0.04, -0.04], "Sn": [0.01, -0.01]}, "list_of_orders": [{"order": "spins opposed in all of the Ca1–Rh pairs at 2.96 Å", "energy_meV_per_magnetic_atom": -2.5}, {"order": "spins opposed in all of the Ca2–Rh pairs at 2.93 Å and all of the Rh–Rh pairs at 3.13 Å", "energy_meV_per_magnetic_atom": -0.2}, {"order": "parallel spins", "energy_meV_per_magnetic_atom": 0}]}, "structure": {"cell": {"a": 9.239, "b": 13.961, "c": 6.262, "beta": 116.82}, "sites": [["Ca", "8f", 0.1151, 0.1684, 0.0728], ["Ca", "8f", 0.2146, 0.4373, 0.3147], ["Rh", "4e", 0, 0.0025, 0.25], ["Sn", "4e", 0, 0.6357, 0.25]], "relaxed_in": "r²SCAN", "starting_structure": "a calculated one from the Alexandria database"}, "ground_state": {"method": "r²SCAN", "program": "dft", "energy_above_hull_meV_per_atom": 36}, "notes_on_the_results": {"notes": ["By their coarse meshes of k-points, the list's energies can be several meV off.", "Spins are opposed in all of the Rh–Rh pairs at 3.13 Å. Each spin is spread over several atoms or lies between them. The spin density's absolute value adds up to 0.68 μB per formula unit, and the moments within atomic spheres, without their signs, to 0.09. The state that counts as parallel spins has a net moment of 0.30 μB per formula unit, though part of that state's own spin density is opposed, so that its absolute value adds up to 0.43. DFT often gives a metal weak moments that the real one lacks, so this one's may not be real.", "This is the lowest state found from 18 collinear starts. The list's distances and energies, per Rh, are from rougher runs with fewer k-points, on the structure relaxed from parallel spins. The order that ends lowest has all of Rh–Rh at 3.13 Å opposed. With the full k-points, and relaxed only where that promised a gain, this state lies 11.6 meV per Rh below parallel spins. Relaxing this order promised next to no gain, so its structure is the one to which the parallel start relaxed. Most of the moment lies outside the spheres of the atoms that count as magnetic, so these energies aren't couplings between those atoms' spins. The list leaves out the starts that lost their opposed spins, or that were compared only on other k-points, and some higher states. With the full k-points, the start that is lowest in the list ends 5.4 meV per Rh above this order, before either is relaxed.", "Its bands and formation energy have no values with spin–orbit coupling, since the run with it ended with other moments than the run without, which may or may not be the coupling's doing."]}}